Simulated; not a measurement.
{"formula": "Ca2UMoO6", "space_group": "R3", "property": "effective masses", "method": {"name": "r²SCAN+U without spin–orbit coupling or phonons, as the bare bands' conductivity masses, averaged over each edge's carriers at 300 K", "program": "The DFT code and BoltzTraP2 26.3.1"}, "notes": ["A carrier's mass is the harmonic mean over directions.", "The distance to the next band is the least at one k-point, among the states within 0.1 eV of the edge.", "A density-of-states mass is that of one band with both spins which would hold as many carriers.", "The moments are held in their order, which a real crystal may have lost at 300 K. Another order, even of nearly the same energy, can halve or double a heavy mass.", "These masses can depend strongly on the U, and with the same U two codes differed by a quarter in one of our tests. Real carriers in such a crystal may hop as small polarons, which are left out.", "In reality an actinide's 5f bands are much changed by spin–orbit coupling and by correlation, which are left out, so the figures for any edge that is made of them are only a rough guide.", "Coordinates of k are in the reciprocal axes of the conventional cell.", "The remaining notes are on the crystal's structure and ground state.", "The ground state's moments on uranium are the spins alone, without the orbital moments that spin–orbit coupling brings. The real moments on uranium, and their order, may be quite different, or they may vanish.", "The gap in r²SCAN+U may be too narrow, but a U on Mo or W can also open a gap in a crystal that is really a metal.", "r²SCAN+U can choose the wrong magnetic order, or give one to a crystal that really has none."], "caution": "Some of these results are doubtful; see the notes after them.", "values": {"electron_mass_mₑ": 3.1, "electron_masses_by_direction_mₑ": {"in the ab plane": 3.2, "along c": 2.9}, "electron_density_of_states_mass_mₑ": 6.6, "effective_density_of_conduction_states_at_300_K_per_cm3": 4.2e+20, "conduction_bottom_at": "zone-boundary point k = (0.5, 0, 0.5)", "distance_to_the_next_conduction_band_of_its_spin_eV": 0.03, "distance_to_the_conduction_bottom_of_the_other_spin_eV": 0.21, "hole_mass_mₑ": 3.7, "hole_masses_by_direction_mₑ": {"in the ab plane": 3.6, "along c": 3.9}, "hole_density_of_states_mass_mₑ": 7.6, "effective_density_of_valence_states_at_300_K_per_cm3": 5.3e+20, "valence_top_at": "zone-boundary point k = (0, 0.5, 1)", "distance_to_the_next_valence_band_of_its_spin_eV": 0.03, "distance_to_the_valence_top_of_the_other_spin_eV": 1.85}, "structure": {"cell": {"a": 5.739, "c": 14.499}, "sites": [["Ca", "3a", 0, 0, 0], ["Ca", "3a", 0, 0, 0.4994], ["U", "3a", 0, 0, 0.7214], ["Mo", "3a", 0, 0, 0.2201], ["O", "9b", 0.07, 0.3528, 0.7955], ["O", "9b", 0.0675, 0.7178, 0.2949]], "relaxed_in": "r²SCAN+U (U = 1 eV on uranium and 2.7 eV on Mo)", "starting_structure": "a calculated one from the Alexandria database"}, "ground_state": {"method": "r²SCAN+U", "program": "dft", "energy_above_hull_meV_per_atom": 23, "magnetic_order": "ferromagnetic"}, "notes_on_the_results": {"notes": ["The remaining notes are on the crystal's structure and ground state.", "The crystal lies 23 meV per atom above another structure of this formula, one from our own calculations in space group P2_1/c."], "on_the_method": {"known_error": "We have no test on magnets or on bands as narrow as its electrons' and holes', whose masses depend strongly on the functional and the U, and whose real carriers often hop as small polarons."}}, "run_times": {"this_property": ["r²SCAN+U single point with band energies, 6 runs (10 atoms, 8×8×8 k-mesh, spin-polarised): from 23 s (bands at 1 k-point) to 75 s (bands at 320 k-points) on 16 vCPUs (Intel Xeon), summing to 5.1 min.", "BoltzTraP2, band interpolation and Boltzmann transport (10 atoms, 13 bands, 585 irreducible k-points): 9 s on 4 vCPUs (AMD EPYC).", "Together these used 83 vCPU-minutes."]}}